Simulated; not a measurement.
{"molecule": "ZnEt(iBu)", "what": "The cross section and rate for the ionisation of ethyl(isobutyl)zinc by electrons, with its polarisability, in the gas", "formula": "C6H14Zn", "ligands": {"Et": "ethyl", "iBu": "isobutyl"}, "about": "Each species is calculated as one molecule in vacuum, in its lowest form found. Molecules are chosen to fill series, and some have never been made.", "series": ["The ions of ZnEtX, in the gas"], "method": {"structure": "The lowest form found of the neutral, a singlet, from starts that the learned potential OrbMol-v2 proposed. It was relaxed in ωB97X-D3(BJ), in PySCF.", "cross_section": "The binary-encounter-Bethe (BEB) model of Kim and Rudd (Phys. Rev. A 50, 3954), a formula with no fitted constant, on the binding and kinetic energies of Hartree–Fock orbitals from PySCF 2.15.1. Those are in def2-TZVP. The level with the largest share (100%) of the orbital that ωB97X-D3(BJ)'s ion lacks is moved to ωB97M-V's vertical ionisation energy, as is any that lies above that, and the others keep Hartree–Fock's energies, which are often too deep. The rates depend strongly on those levels, so they're rougher than the peak. It's the total over all the ions that a collision gives, but leaves out excitation followed by autoionisation. Orbitals of like energies are listed together. Atoms beyond Ne have that basis uncontracted, and SBKJC core potentials, after Huo and Kim (Chem. Phys. Lett. 319, 576). Ionisation from those cores is left out.", "on_G₀W₀'s_levels": "The same sum, on ωB97X-D3(BJ)'s orbitals in that basis, with their binding energies from PySCF's G₀W₀ (density-fitted, by analytic continuation), and with no level moved. Each estimates a band of the photoelectron spectrum, without spin–orbit coupling, though beyond about 20 eV a real band often breaks up into satellites. Levels that DFT puts deeper than 40 eV only keep DFT's energies, and are marked so. A level's make-up is Löwdin's, in the free atoms' orbitals.", "dipole_and_polarisability": "ωB97M-V without its VV10 term, in PySCF, with all electrons in x2c-TZVPPall and diffuse functions. The polarisability is the electronic part alone, from the dipole in small static fields."}, "checks_against_measurements": ["On 13 measured peak cross sections of main-group molecules (etchants, CO2 and halides of Si, Ga, Ge and Sn), BEB on Hartree–Fock's levels is off by a mean of 1.54 Å² (20.6%), and it misses the limits that were set beforehand (20% in values, 50% in their differences, and 85% of those with the right sign). Its mean signed error is -9.8%, and its largest is 3.71 Å². Its differences between related molecules are 38% off, and 10 of the 11 that are clearly not zero have the right sign. On those 13, BEB on G₀W₀'s levels is off by 22.7%, and misses the limits too. On 7 more (alcohols, oxides of nitrogen and C2H2), which are too few to judge, the two are off by 12.5% and 20.6%, or 16.1% and 19.5% with a rough value for SiMe4.", "The rates, and the cross sections away from the peak, aren't checked.", "On 240 measured photoelectron bands up to 20 eV, of 50 small closed-shell molecules with no metal (matched in order), G₀W₀ is off by a mean of 0.24 eV (1.6%) and at most 1.0 eV, which passes the limit of 3% that was set beforehand. On 58 measured first bands of closed shells, many with heavy atoms, G₀W₀ is off by a mean of 0.15 eV (1.3%) and at most 0.5 eV, which passes the limit of 3% that was set beforehand. Radicals' aren't checked.", "On 16 measured polarisabilities (of hydrides, halides, three metallocenes and OsO4), ωB97M-V is off by a mean of 0.31 Å³ (3.6%), which passes the limit of 6% that was set beforehand, as do its trends. It had no case like this one, so this counts as unchecked."], "vertical_ionisation_energy_eV": {"ωB97M-V": 8.6, "PBE0-D3(BJ)": 8.3, "r²SCAN-D4": 8.17, "B2GP-PLYP-D3(BJ)": 8.48}, "Hartree–Fock_orbitals_[binding_eV,kinetic_eV,electrons]": [[9.1, 32.6, 2, "moved to the ionisation energy"], [10.9, 32.4, 2], [12.4, 34.9, 4], [12.8, 28.7, 2], [13.1, 30.8, 2], [13.3, 33.2, 2], [13.6, 29.2, 2], [14.5, 27.1, 2], [15.1, 27.9, 2], [15.8, 25.4, 2], [15.8, 27.5, 4], [17.0, 26.9, 2], [20.0, 144.4, 2], [20.7, 154.0, 2], [21.0, 292.1, 8], [22.2, 68.2, 2], [24.5, 41.6, 2], [25.2, 34.8, 2], [27.0, 35.6, 2], [29.1, 34.7, 2], [105.6, 151.2, 6], [157.8, 79.2, 2], [304.9, 435.9, 12]], "BEB_cross_section_Å²": {"10 eV": 0.267, "12 eV": 0.754, "15 eV": 2.49, "20 eV": 6.69, "30 eV": 12.8, "50 eV": 18.0, "70 eV": 19.2, "100 eV": 18.8, "200 eV": 15.1, "500 eV": 9.17, "1000 eV": 5.67}, "its_peak": {"eV": 76, "Å²": 19.2}, "BEB_rate_coefficient_for_Maxwellian_electrons_m³_per_s": {"kT = 2 eV": {"value": 4.8e-16, "with_the_methods'_highest_and_lowest_ionisation_energies": [4.8e-16, 5.8e-16]}, "kT = 3 eV": {"value": 3.7e-15, "with_the_methods'_highest_and_lowest_ionisation_energies": [3.7e-15, 4.1e-15]}, "kT = 5 eV": {"value": 2.4e-14, "with_the_methods'_highest_and_lowest_ionisation_energies": [2.4e-14, 2.6e-14]}, "kT = 10 eV": {"value": 1.3e-13, "with_the_methods'_highest_and_lowest_ionisation_energies": [1.3e-13, 1.3e-13]}}, "on_G₀W₀'s_levels": {"G₀W₀_levels_[binding_eV,kinetic_eV,electrons,make-up]": [[8.7, 33.8, 2, "80% C 2p"], [10.6, 37.0, 2, "50% C 2p, 30% Zn 4s"], [11.6, 37.4, 4, "73% C 2p, 24% H 1s"], [12.1, 31.5, 2, "52% C 2p, 46% H 1s"], [12.3, 35.1, 2, "58% C 2p, 36% H 1s"], [12.5, 37.6, 2, "75% C 2p"], [12.9, 31.7, 2, "57% C 2p, 41% H 1s"], [13.7, 29.4, 2, "59% C 2p, 38% H 1s"], [14.2, 40.5, 2, "62% C 2p, 28% H 1s"], [14.6, 50.1, 2, "60% C 2p, 28% H 1s"], [14.8, 28.7, 4, "66% C 2p, 29% H 1s"], [15.6, 78.2, 2, "55% C 2p, 21% H 1s"], [16.3, 253.0, 6, "83% Zn 3d"], [16.4, 300.6, 4, "98% Zn 3d"], [18.4, 39.8, 2, "34% C 2p, 31% H 1s"], [19.7, 40.7, 2, "39% C 2s, 35% H 1s"], [21.4, 37.9, 2, "49% C 2s, 28% H 1s"], [22.3, 35.6, 2, "48% C 2s, 34% H 1s"], [23.5, 35.7, 2, "61% C 2s, 30% H 1s"], [25.2, 35.3, 2, "65% C 2s, 22% H 1s"], [90.0, 150.6, 6, "100% Zn 3p", "DFT's"], [137.3, 78.8, 2, "99% Zn 3s", "DFT's"], [279.1, 435.5, 12, "99% C 1s", "DFT's"]], "BEB_cross_section_Å²": {"10 eV": 0.227, "12 eV": 0.8, "15 eV": 3.03, "20 eV": 7.67, "30 eV": 14.4, "50 eV": 19.8, "70 eV": 21.1, "100 eV": 20.6, "200 eV": 16.7, "500 eV": 10.2, "1000 eV": 6.31}, "its_peak": {"eV": 76, "Å²": 21.1}, "BEB_rate_coefficient_for_Maxwellian_electrons_m³_per_s": {"kT = 2 eV": 5.4e-16, "kT = 3 eV": 4.3e-15, "kT = 5 eV": 2.8e-14, "kT = 10 eV": 1.4e-13}, "agreement": "Its first level, at 8.73 eV, is 2% above ωB97M-V's vertical ionisation energy. Its peak is 10% above that on Hartree–Fock's levels, and its rate at kT = 3 eV is 14% above theirs."}, "in_ωB97M-V": {"dipole_moment_D": 0.42, "mean_polarisability_Å³": 15.1}, "atoms_in_ωB97X-D3(BJ)_Å": "Zn 0.000 0.000 0.000; C -1.905 -1.501 1.647; C -1.359 -0.084 1.402; H -2.370 -1.925 0.740; H -2.674 -1.525 2.440; H -1.109 -2.201 1.952; H -2.189 0.597 1.138; H -0.936 0.321 2.340; C 0.076 -1.626 -2.870; C 1.404 -1.330 -2.168; C 1.782 -2.478 -1.227; C 1.350 0.012 -1.417; H -0.741 -1.744 -2.132; H 0.123 -2.558 -3.457; H -0.208 -0.808 -3.552; H 2.185 -1.274 -2.950; H 1.880 -3.434 -1.766; H 2.735 -2.277 -0.713; H 1.007 -2.619 -0.449; H 1.138 0.833 -2.126; H 2.340 0.239 -0.981", "run_times": ["ωB97X-D3(BJ) relaxations of a neutral species, with its vibrations, and its single points in four functionals and with spin–orbit coupling, and its ions at that structure, its Hartree–Fock orbitals and its dipole in small fields, in PySCF (21 atoms): 693 s on 8 vCPUs (AMD EPYC).", "ωB97X-D3(BJ) single points of a neutral and its cation, with the neutral's Hartree–Fock orbitals and G0W0 levels, in PySCF (21 atoms): 154 s on 8 vCPUs (AMD EPYC)."]}